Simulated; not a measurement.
{"property": "formation energy and charge levels of a defect in a 2D semiconductor or insulator", "host": "monolayer MoTe₂ (2H)", "formula": "MoTe2", "defect": "Cr on a site of Mo", "symbol": "Cr_Mo", "series": ["Atoms on a site of Mo, in monolayer MoTe₂, with what is put in changing", "Monolayers with Cr on the site of a cation, with the host changing"], "method": "Plane-wave PAW DFT in our DFT code, on a free-standing monolayer that repeats only in its plane, with no symmetry and no vibrations. r²SCAN+rVV10 made 80 rough relaxations in a cell of 36 sites at one k-point, from different sites, remade bonds, random moves and net spins, and from the lowest neutral shapes among 120 relaxations in the learned potential PET-MAD and in another. r²SCAN+rVV10 relaxed the lowest few at each charge in the main cell of 108 sites at Γ, and HSE06, which has no dispersion here, relaxed the lowest few of those, and each charge's shape at the next. r²SCAN+rVV10 also tried HSE06's lowest. rev-vdW-DF2 relaxed only r²SCAN+rVV10's lowest, or failing that HSE06's. Each of these three functionals has its own lattice, which is held. Forces were brought under 0.025 eV/Å. The charges from −2 to +2 were tried. The screened hybrid is a single point on HSE06's structure. It is r²SCAN with a share of exact exchange that follows the sheet's calculated screening, from 5% at short range to 100% at long range. Spin–orbit coupling is only in the values that name it, which are single points with any moment along the normal. Each listed charge's lowest state in the main cell was tested by our DFT code's search for lower electronic states. A charged cell is corrected to a lone defect by our own form of the dielectric-slab correction (after Komsa and others, Phys. Rev. X 4, 031044), with r²SCAN+rVV10's static polarisabilities and the far atoms' potentials.", "lab_check_and_known_error": "This kind missed its lab check for levels, sites and ionisation energies, and passed it for the type of doping. The levels were measured by tunnelling in Mo and W dichalcogenides on substrates, while these sheets are free, and are themselves uncertain by 0.1 to 0.35 eV. With spin–orbit shifts added, HSE06's one-electron levels missed 21 measured depths by 0.30 eV on average (14% of the gap, against a mark of 10%), mostly by being shallower, and ordered 87% of clearly different pairs rightly. Its charge transition levels missed 12 by 0.29 eV (15%), the screened hybrid's by 0.27 (14%), and both ordered only 55% rightly. HSE06 had the measured type of doping in 24 of 26 cases, and the site, shape or spin in 10 of 14, some of them measured on thicker crystals, and two hosts' ionisation energies missed by 3% on average. Before doubtful measurements were set aside those were 25 of 29, 10 of 15 and, for three hosts, 6%. No formation energy was checked against a measurement. In r²SCAN+rVV10, and mostly in Mo and W dichalcogenides, a cell about twice as large moved formation energies and levels by 0.02 eV on average (under 1% of the mean energy or gap), though a shallow carrier's can move by 0.2. In that functional VASP repeated 49 formation energies to 0.02 eV on average (0.7% of their mean size), and 99 levels to under 0.01 eV (0.3% of the gap). In 59 cases from across this kind, a search with three times the starts found an HSE06 state that was over 0.1 eV lower (4% of a typical gap) at 10 of 195 charges, by up to 0.85 eV, though at none in a Mo or W dichalcogenide.", "definitions": "A defect counts as named while its guests stay near their sites and no other atom leaves its own by most of a bond. Other defects of the same atoms, such as swaps, weren't searched in full. Charge transition levels are thermodynamic, between the lowest shapes and spins found at each charge, and include the weakly screened energy of charging a sheet in vacuum. Of the band gaps, only the screened hybrid's and G₀W₀'s have that energy too, so a level just beyond another method's edge (a negative depth) can be inside a free sheet's gap. The screened hybrid's depths can be a few tenths of an eV too large, as its gap is mostly wider than G₀W₀'s and lacks spin–orbit coupling. A substrate or a dielectric would narrow the gap, and make donors and acceptors shallower. A carrier spreads over the cell if its mean weight on the outer half of the atoms is over 60% of that on all. A charge that is only such a carrier isn't counted, and a method that doesn't hold a charge has no value for its levels. A defect that is positive at mid-gap acts as a donor, and one that is negative as an acceptor, while a neutral one may still be a deep trap. There two charges are given where a level lies within 0.1 eV, and a neutral defect's spread carrier counts as given up. The screening length is 2π times the in-plane polarisability. One-electron levels are Kohn–Sham eigenvalues above that method's valence band, aligned by the far atoms with no charge correction. They're among the ten bands on either side of the last filled one, less those that spread over the cell. Without spin or spin–orbit coupling each holds two electrons. HSE06's solid reservoirs have r²SCAN+rVV10's cells, which are scaled to its own minimum unless they hold layers, chains or molecules. In a limit that is rich in one of the host's elements, the monolayer sets the other's, and no further compound is considered. A method in which the monolayer is unstable against its elements has no such limits. Heights count from the bent sheet, and nearest atoms are in Å from the defect's middle, with z along the normal. Moments are Hirshfeld's. A small v is a vacancy.", "notes": ["The functionals differ over magnetic metals, and HSE06 suits them least, so formation energies from metallic Cr are less sure, though the levels don't rest on that. In HSE06, r²SCAN+rVV10 and rev-vdW-DF2 that metal has 3.2, 2.4 and 0.7 μB, and a cohesion of 2.8, 3.7 and 4.3 eV an atom.", "Cr_Mo(+1) has opposed moments in HSE06, which favours them, so it may be a broken-symmetry stand-in for the true spin state. Its largest moment is 3.0 μB there, and 2.4 in r²SCAN+rVV10.", "Cr_Mo(0) has opposed moments in HSE06, which favours them, so it may be a broken-symmetry stand-in for the true spin state. Its largest moment is 2.9 μB there, and 2.4 in r²SCAN+rVV10.", "Cr_Mo(0) ended with other moments in rev-vdW-DF2 than it started with.", "Cr_Mo(-1) has opposed moments in HSE06, which favours them, so it may be a broken-symmetry stand-in for the true spin state. Its largest moment is 3.0 μB there, and 2.4 in r²SCAN+rVV10.", "Cr_Mo(-1) ended with other moments in rev-vdW-DF2 than it started with.", "Cr_Mo(-2) has opposed moments in HSE06, which favours them, so it may be a broken-symmetry stand-in for the true spin state. Its largest moment is 3.0 μB there, and 2.6 in r²SCAN+rVV10.", "At the charge +2, HSE06 didn't hold a further hole at the defect.", "In the screened hybrid the charge +1 is stable over less than 0.15 eV, which is within the method's error."], "host_values": {"lattice_constants_Å": {"HSE06": [3.512], "r²SCAN+rVV10": [3.54], "rev-vdW-DF2": [3.538]}, "bonds_in_HSE06_Å": {"Mo–Te": [2.7]}, "band_gap_eV": {"HSE06": 1.57, "screened hybrid": 1.9, "r²SCAN+rVV10": 1.17, "rev-vdW-DF2": 1.11, "r²SCAN+rVV10 with spin–orbit coupling": 1.04, "G₀W₀ from r²SCAN, on HSE06's structure": 1.67}, "valence_band_from_the_vacuum_eV": {"HSE06": -5.22, "screened hybrid": -5.4, "r²SCAN+rVV10": -5.08, "rev-vdW-DF2": -5.08, "r²SCAN+rVV10 with spin–orbit coupling": -4.95}, "static_screening_length_in_r²SCAN+rVV10_Å": 67.6, "carriers_trapped_by_the_perfect_sheet": {"about": "In the same cells and methods, the sheet with no defect was searched for a pair of holes or of electrons that traps itself, from joined atoms and broken bonds, and in HSE06 for a single carrier, from a few distortions. A positive depth means that they are lower trapped than in the band, and a negative one that the state is metastable. No barrier to trapping was calculated, and none of this was checked against a measurement.", "states": [{"carriers": "an electron", "structure_in_HSE06": "No bond is made or broken. The largest moment is 0.78 μB, on Mo.", "transition": "(0/-1)", "below_the_conduction_band_eV": {"HSE06": -0.06, "screened hybrid": 0.02}}, {"carriers": "two electrons", "structure_in_HSE06": "No bond is made or broken. The largest moment is 0.80 μB, on Mo.", "transition": "(0/-2)", "below_the_conduction_band_eV": {"HSE06": -0.33, "screened hybrid": -0.24}}]}, "formation_energy_eV_per_formula_unit": {"HSE06": -1.0, "r²SCAN+rVV10": -0.66, "rev-vdW-DF2": -0.53}}, "formation_energy_when_neutral_eV": {"from bcc Cr and bcc Mo": {"HSE06": 0.95, "r²SCAN+rVV10": 0.68, "rev-vdW-DF2": 0.65}, "on the two limits": "They are lower bounds, since a guest's own compounds with the host's elements may form first, which can raise them by several eV.", "Mo-rich, with Cr from bcc Cr": {"HSE06": 0.95, "r²SCAN+rVV10": 0.68, "rev-vdW-DF2": 0.65}, "Te-rich, with Cr from bcc Cr": {"HSE06": -0.05, "r²SCAN+rVV10": 0.01, "rev-vdW-DF2": 0.12}}, "charge_with_the_Fermi_level_at_mid_gap": {"HSE06": "0", "screened hybrid": "0", "r²SCAN+rVV10": "0", "rev-vdW-DF2": "0"}, "charges_stable_within_the_gap": {"HSE06": [0, -1], "screened hybrid": [1, 0, -1]}, "charge_transition_levels": [{"transition": "(+1/0)", "from_the_vacuum_eV": {"HSE06": -5.32, "screened hybrid": -5.28, "r²SCAN+rVV10": -5.26}, "above_the_valence_band_eV": {"HSE06": -0.11, "screened hybrid": 0.12, "r²SCAN+rVV10": -0.18}, "below_the_conduction_band_eV": {"HSE06": 1.68, "screened hybrid": 1.78, "r²SCAN+rVV10": 1.36}}, {"transition": "(0/-1)", "from_the_vacuum_eV": {"HSE06": -4.11, "screened hybrid": -4.03, "r²SCAN+rVV10": -4.08, "rev-vdW-DF2": -4.0, "r²SCAN+rVV10 with spin–orbit coupling": -4.06}, "above_the_valence_band_eV": {"HSE06": 1.1, "screened hybrid": 1.37, "r²SCAN+rVV10": 1.0, "rev-vdW-DF2": 1.08, "r²SCAN+rVV10 with spin–orbit coupling": 0.89}, "below_the_conduction_band_eV": {"HSE06": 0.47, "screened hybrid": 0.53, "r²SCAN+rVV10": 0.18, "rev-vdW-DF2": 0.03, "r²SCAN+rVV10 with spin–orbit coupling": 0.15}}, {"transition": "(-1/-2)", "from_the_vacuum_eV": {"HSE06": -3.54, "screened hybrid": -3.43, "r²SCAN+rVV10": -3.44, "rev-vdW-DF2": -3.29, "r²SCAN+rVV10 with spin–orbit coupling": -3.42}, "above_the_valence_band_eV": {"HSE06": 1.68, "screened hybrid": 1.97, "r²SCAN+rVV10": 1.64, "rev-vdW-DF2": 1.79, "r²SCAN+rVV10 with spin–orbit coupling": 1.52}, "below_the_conduction_band_eV": {"HSE06": -0.11, "screened hybrid": -0.07, "r²SCAN+rVV10": -0.46, "rev-vdW-DF2": -0.69, "r²SCAN+rVV10 with spin–orbit coupling": -0.48}, "notes_on_the_results": {"caution": ["In HSE06 and the screened hybrid the perfect sheet's own level for trapped electrons is deeper than this one or within 0.2 eV of it, so in this step the defect holds them little better, if at all."]}}], "agreement_of_the_methods": "HSE06, r²SCAN+rVV10 and rev-vdW-DF2 agree on the sign of the formation energy from the elements, and span 0.30 eV, or 32% of the largest. HSE06, screened hybrid, r²SCAN+rVV10 and rev-vdW-DF2 agree on its charge at mid-gap. From the vacuum, the 3 functionals' (+1/0) levels span 0.06 eV, or 4% of HSE06's gap. From the vacuum, the 4 functionals' (0/-1) levels span 0.11 eV, or 7% of HSE06's gap. From the vacuum, the 4 functionals' (-1/-2) levels span 0.25 eV, or 16% of HSE06's gap.", "states": [{"charge": 1, "method": "HSE06", "net_spin_μB": 1, "structure": "One Cr lies on a site of Mo, with 6 Te at 2.68 (×2) and 2.70 (×4) Å.", "largest_moments_μB": ["Cr 2.95", "Mo -0.39", "Mo -0.39", "Mo -0.37", "Mo -0.37", "Te -0.14", "Te -0.14"], "Bader_charges_e": ["Cr +0.83"], "one_electron_levels_in_the_gap_eV": {"HSE06": ["0.89: up, empty, 59% on Mo, 31% on Te, 11% on Cr", "1.15: up, empty, 59% on Mo, 31% on Te, 9% on Cr", "1.20: up, empty, 60% on Mo, 31% on Te, 9% on Cr", "0.40: down, empty, 66% on Mo, 29% on Te, 5% on Cr", "1.41: down, empty, 81% on Mo, 19% on Te"]}, "charge_correction_eV": 0.63, "nearest_atoms": ["Cr 0.00 0.00 0.00", "Te 0.00 2.01 1.77", "Te 0.00 2.01 -1.77", "Te -1.79 -1.02 -1.74", "Te 1.79 -1.02 1.75", "Te 1.79 -1.02 -1.74", "Te -1.79 -1.02 1.75", "Mo -1.79 3.06 0.00", "Mo 1.79 3.06 0.00", "Mo 1.83 -3.10 0.00", "Mo -3.60 0.02 0.00", "Mo 3.60 0.02 0.00", "Mo -1.83 -3.10 0.00"], "next_states_found": [{"higher_by_eV": {"HSE06": 0.27}, "net_spin_μB": 3, "structure": "One Cr lies 0.17 Å sideways from a site of Mo, with 6 Te at 2.65 (×2), 2.71 (×2) and 2.73 (×2) Å and 2 Mo at 3.46 Å. Its moments are opposed (a broken-symmetry state), so this isn't a true gap between multiplets."}, {"higher_by_eV": {"HSE06": 0.57}, "net_spin_μB": 5, "structure": "One Cr lies 0.17 Å sideways from a site of Mo, with 6 Te at 2.67 (×2), 2.71 (×2) and 2.73 (×2) Å and 1 Mo at 3.48 Å."}]}, {"charge": 0, "method": "HSE06", "net_spin_μB": 0, "structure": "One Cr lies on a site of Mo, with 6 Te at 2.69 Å.", "largest_moments_μB": ["Cr 2.91", "Mo -0.40", "Mo -0.40", "Mo -0.40", "Mo -0.40", "Mo -0.40", "Mo -0.40"], "Bader_charges_e": ["Cr +0.85"], "one_electron_levels_in_the_gap_eV": {"HSE06": ["1.22: up, empty, 69% on Mo, 24% on Te, 7% on Cr", "1.33 (×2): up, empty, 56% on Mo, 35% on Te, 10% on Cr", "1.38: down, empty, 79% on Mo, 21% on Te"], "r²SCAN+rVV10 with spin–orbit coupling": ["0.70: empty", "0.87: empty", "0.90: empty", "0.97: empty"]}, "nearest_atoms": ["Cr 0.00 0.00 0.00", "Te 0.00 2.04 1.75", "Te 0.00 2.04 -1.75", "Te 1.77 -1.02 1.75", "Te 1.77 -1.02 -1.75", "Te -1.77 -1.02 -1.75", "Te -1.77 -1.02 1.75", "Mo 1.79 -3.10 0.00", "Mo 3.58 0.00 0.00", "Mo -1.79 3.10 0.00", "Mo 1.79 3.10 0.00", "Mo -1.79 -3.10 0.00", "Mo -3.58 0.00 0.00"], "next_states_found": [{"higher_by_eV": {"HSE06": 0.29}, "net_spin_μB": 2, "structure": "One Cr lies 0.18 Å sideways from a site of Mo, with 6 Te at 2.64 (×2) and 2.72 (×4) Å and 2 Mo at 3.41 Å. Its moments are opposed (a broken-symmetry state), so this isn't a true gap between multiplets."}, {"higher_by_eV": {"HSE06": 0.64}, "net_spin_μB": 4, "structure": "One Cr lies 0.19 Å sideways from a site of Mo, with 6 Te at 2.67 (×4) and 2.75 (×2) Å and 2 Mo at 3.42 Å. Its moments are opposed (a broken-symmetry state), so this isn't a true gap between multiplets."}]}, {"charge": -1, "method": "HSE06", "net_spin_μB": 1, "structure": "One Cr lies 0.14 Å sideways from a site of Mo, with 6 Te at 2.65 (×2) and 2.71 (×4) Å and 2 Mo at 3.46 Å.", "largest_moments_μB": ["Cr 2.95", "Mo 0.75", "Mo -0.66", "Mo -0.44", "Mo -0.40", "Mo -0.34", "Mo -0.30"], "Bader_charges_e": ["Cr +0.86"], "one_electron_levels_in_the_gap_eV": {"HSE06": ["0.40: up, filled, 61% on Mo, 33% on Te, 6% on Cr", "1.32: up, empty, 62% on Mo, 29% on Te, 9% on Cr", "1.46: up, empty, 53% on Mo, 36% on Te, 11% on Cr", "0.26: down, filled, 64% on Mo, 33% on Te", "1.49: down, empty, 78% on Mo, 21% on Te"], "r²SCAN+rVV10 with spin–orbit coupling": ["0.02: filled", "0.21: filled", "0.48: filled", "0.88: empty"]}, "charge_correction_eV": 0.65, "nearest_atoms": ["Cr 0.00 0.00 0.00", "Te 0.14 2.10 1.71", "Te 0.14 2.10 -1.71", "Te -1.71 -0.96 1.78", "Te -1.71 -0.96 -1.79", "Te 1.86 -0.90 1.73", "Te 1.86 -0.90 -1.73", "Mo -1.73 -3.00 0.00", "Mo -3.47 0.08 0.00", "Mo 1.90 -3.00 0.00", "Mo -1.68 3.19 0.00", "Mo 3.75 0.07 0.00", "Mo 1.91 3.29 0.00"], "next_states_found": [{"higher_by_eV": {"HSE06": 0.13}, "net_spin_μB": 3, "structure": "One Cr lies 0.16 Å sideways from a site of Mo, with 6 Te at 2.64 (×2) and 2.72 (×4) Å and 2 Mo at 3.43 Å. Its moments are opposed (a broken-symmetry state), so this isn't a true gap between multiplets."}, {"higher_by_eV": {"HSE06": 0.47}, "net_spin_μB": 5, "structure": "One Cr lies 0.17 Å sideways from a site of Mo, with 6 Te at 2.67 (×2), 2.69 (×2) and 2.75 (×2) Å and 2 Mo at 3.42 and 3.51 Å. Its moments are opposed (a broken-symmetry state), so this isn't a true gap between multiplets."}]}, {"charge": -2, "method": "HSE06", "net_spin_μB": 2, "structure": "One Cr lies 0.19 Å sideways from a site of Mo, with 6 Te at 2.67 (×4) and 2.74 (×2) Å and 2 Mo at 3.44 Å.", "largest_moments_μB": ["Cr 3.01", "Mo 0.75", "Mo 0.75", "Mo -0.68", "Mo -0.68", "Mo -0.27", "Mo -0.27"], "Bader_charges_e": ["Cr +0.89"], "one_electron_levels_in_the_gap_eV": {"HSE06": ["0.35: up, filled, 56% on Mo, 36% on Te, 8% on Cr", "0.51: up, filled, 65% on Mo, 29% on Te, 6% on Cr", "1.51: up, empty, 53% on Mo, 36% on Te, 12% on Cr", "0.11: down, filled, 72% on Mo, 25% on Te", "0.16: down, filled, 64% on Mo, 32% on Te", "0.36: down, filled, 63% on Mo, 34% on Te"], "r²SCAN+rVV10 with spin–orbit coupling": ["0.05: filled", "0.14: filled", "0.30: filled", "0.51 (×2): filled"]}, "charge_correction_eV": 2.62, "nearest_atoms": ["Cr 0.00 0.00 0.00", "Te 0.00 2.17 1.67", "Te 0.00 2.17 -1.67", "Te 1.81 -0.85 1.77", "Te 1.81 -0.85 -1.77", "Te -1.81 -0.85 1.77", "Te -1.81 -0.85 -1.77", "Mo 1.83 -2.92 0.00", "Mo -1.83 -2.92 0.00", "Mo 3.65 0.13 0.00", "Mo -3.65 0.13 0.00", "Mo -1.79 3.40 0.00", "Mo 1.79 3.40 0.00"], "next_states_found": [{"higher_by_eV": {"HSE06": 0.12}, "net_spin_μB": 4, "structure": "One Cr lies 0.18 Å sideways from a site of Mo, with 6 Te at 2.65 (×2) and 2.73 (×4) Å and 2 Mo at 3.44 and 3.48 Å. Its moments are opposed (a broken-symmetry state), so this isn't a true gap between multiplets."}, {"higher_by_eV": {"HSE06": 0.19}, "net_spin_μB": 0, "structure": "One Cr lies 0.14 Å sideways from a site of Mo, with 6 Te at 2.67 (×4) and 2.74 (×2) Å and 2 Mo at 3.49 and 3.51 Å. Its moments are opposed (a broken-symmetry state), so this isn't a true gap between multiplets."}]}], "lowest_neutral_shapes_of_the_search": [{"method": "r²SCAN+rVV10, roughly, in the small cell", "above_the_lowest_eV": 0.0, "net_spin_μB": 0, "structure": "One Cr lies on a site of Mo, with 6 Te at 2.67 Å."}, {"method": "r²SCAN+rVV10, roughly, in the small cell", "above_the_lowest_eV": 0.39, "net_spin_μB": 2, "structure": "One Cr lies 0.20 Å sideways from a site of Mo, with 6 Te at 2.62 (×2) and 2.71 (×4) Å and 2 Mo at 3.40 Å."}, {"method": "r²SCAN+rVV10, roughly, in the small cell", "above_the_lowest_eV": 0.82, "net_spin_μB": 4, "structure": "One Cr lies 0.12 Å sideways from a site of Mo, with 6 Te at 2.66 (×2), 2.69 (×2) and 2.74 (×2) Å and 2 Mo at 3.50 Å."}], "run_times": ["r²SCAN+rVV10 single point in our DFT code (36 atoms): 14 s on 4 vCPUs (AMD EPYC).", "r²SCAN+rVV10 rough relaxations of the search, up to eight in turn, in our DFT code, 19 runs (36 atoms): 44 to 1,657 s each on 4 vCPUs (AMD EPYC, Intel Xeon).", "relaxations with a learned potential, and not DFT (36 atoms): 8 s on one shared H100.", "relaxations with the learned potential PET-MAD, and not DFT (36 atoms): 40 s on 16 vCPUs (Intel Xeon).", "r²SCAN+rVV10 single point in our DFT code, 6 runs (108 atoms): 43 to 374 s each on 16 vCPUs (AMD EPYC).", "r²SCAN+rVV10 relaxation in our DFT code, 14 runs (108 atoms): 115 to 735 s each on 16 vCPUs (AMD EPYC, Intel Xeon).", "HSE06 single point in our DFT code (108 atoms): 14 s on one H100.", "HSE06 relaxation in our DFT code, 15 runs (108 atoms): 13 to 32 s each on one H200.", "HSE06 relaxation in our DFT code, 3 runs (108 atoms): 27 to 37 s each on one H100.", "HSE06 relaxation in our DFT code (108 atoms): 542 s on 16 vCPUs (Intel Xeon).", "HSE06 search for a lower electronic state in our DFT code, 2 runs (108 atoms): 56 to 63 s each on one H200.", "r²SCAN+rVV10 search for a lower electronic state in our DFT code, 4 runs (108 atoms): 389 to 890 s each on 16 vCPUs (AMD EPYC).", "screened hybrid single point in our DFT code (108 atoms): 31 s on one H200.", "screened hybrid single point with a search for a lower electronic state in our DFT code, 2 runs (108 atoms): 142 to 145 s each on one H200.", "rev-vdW-DF2 single point in our DFT code (108 atoms): 26 s on 16 vCPUs (AMD EPYC).", "rev-vdW-DF2 relaxation with a search for a lower electronic state in our DFT code, 4 runs (108 atoms): 280 to 356 s each on 16 vCPUs (AMD EPYC).", "r²SCAN+rVV10 spin–orbit single point in our DFT code (108 atoms): 15 s on one H200.", "r²SCAN+rVV10 spin–orbit single point with a search for a lower electronic state in our DFT code, 3 runs (108 atoms): 40 to 65 s each on one H200.", "screened hybrid single point with a search for a lower electronic state in our DFT code, 2 runs (108 atoms): 136 to 154 s each on one H100.", "HSE06 search for a lower electronic state in our DFT code, 2 runs (108 atoms): 102 to 119 s each on one H100.", "r²SCAN+rVV10 spin–orbit single point with a search for a lower electronic state in our DFT code (108 atoms): 59 s on one H100."]}